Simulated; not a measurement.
{"formula": "W18O49", "space_group": "Pm", "property": "relaxed structure and ground state", "method": {"name": "PBE+U (U = 6.2 eV on W)", "program": "dft", "in_general": "The crystal is relaxed with density functional theory in a plane-wave PAW code, using PBE+U, with spin. That is PBE, a GGA functional, with Dudarev's U of 2.4 eV on V, 2.8 eV on Cr, 3.9 eV on Mn, 3.5 eV on Fe, 3.32 eV on Co, 6.2 eV on Ni, 4.38 eV on Mo and 6.2 eV on W. DFT starts from a learned potential's guess (PET-MAD or PET-OMat) where that lies near the starting structure, and from the starting structure too where the guess goes far. A few collinear magnetic orders are tried wherever a moment survives, and the relaxation keeps the starting symmetry unless such an order, or an order of the orbitals, lowers it. All this is at 0 K, for perfectly ordered crystals, without zero-point energy, spin–orbit coupling or long-range dispersion forces. Each U acts on the metal's d orbitals, made orthogonal to its neighbours' orbitals. The values are those that Wang et al. use (2021, Sci. Rep. 11, 15496), but we refitted V's, Cr's and Fe's to measured enthalpies, since theirs act on other orbitals and are too strong on these. With a U the d electrons can settle in several states. So where a magnetic ion's electrons have a choice of orbitals, or a magnet has little or no gap, the DFT code searches for the lowest state within the cell. Where its orbitals have less symmetry than the crystal, the atoms are free to follow.", "caveats": ["The reference energies of O₂, F₂, Cl₂ and each metal with a U, and most values of U, were fitted to measured formation enthalpies, which may have included this crystal's.", "This is the oxide that is also written WO₂.₇₂."]}, "values": {"volume_Å3_per_atom": 13.8, "density_g_per_cm3": 7.35, "formation_energy_eV_per_atom": -2.221, "band_gap_eV": 0.0, "magnetic_order": "ferrimagnetic", "net_spin_moment_μB_per_formula_unit": 8.0, "largest_atomic_spin_moment_μB": 0.78}, "structure": {"cell": {"a": 14.139, "b": 3.821, "c": 18.217, "beta": 109.98}, "sites": [["W", "1a", 0, 0, 0], ["W", "1a", 0.0025, 0, 0.7141], ["W", "1a", 0.1263, 0, 0.2292], ["W", "1a", 0.1561, 0, 0.5756], ["W", "1a", 0.2153, 0, 0.9084], ["W", "1a", 0.2472, 0, 0.098], ["W", "1a", 0.3092, 0, 0.4385], ["W", "1a", 0.3728, 0, 0.7707], ["W", "1a", 0.4175, 0, 0.2744], ["W", "1a", 0.476, 0, 0.08], ["W", "1a", 0.5263, 0, 0.6332], ["W", "1a", 0.5832, 0, 0.439], ["W", "1a", 0.6242, 0, 0.9383], ["W", "1a", 0.6914, 0, 0.2748], ["W", "1a", 0.7554, 0, 0.616], ["W", "1a", 0.7876, 0, 0.8053], ["W", "1a", 0.8421, 0, 0.1359], ["W", "1a", 0.8735, 0, 0.4844], ["O", "1a", 0.0121, 0, 0.5059], ["O", "1a", 0.0862, 0, 0.8146], ["O", "1a", 0.0889, 0, 0.662], ["O", "1a", 0.1129, 0, 0.1124], ["O", "1a", 0.1416, 0, 0.989], ["O", "1a", 0.1903, 0, 0.3339], ["O", "1a", 0.211, 0, 0.4995], ["O", "1a", 0.2678, 0, 0.2174], ["O", "1a", 0.2719, 0, 0.665], ["O", "1a", 0.2961, 0, 0.8323], ["O", "1a", 0.3238, 0, 0.0166], ["O", "1a", 0.3941, 0, 0.1575], ["O", "1a", 0.4171, 0, 0.5452], ["O", "1a", 0.4238, 0, 0.3863], ["O", "1a", 0.4731, 0, 0.7095], ["O", "1a", 0.5032, 0, 0.857], ["O", "1a", 0.5285, 0, 0.0034], ["O", "1a", 0.5725, 0, 0.324], ["O", "1a", 0.5854, 0, 0.1676], ["O", "1a", 0.6089, 0, 0.5567], ["O", "1a", 0.6786, 0, 0.6975], ["O", "1a", 0.7065, 0, 0.8813], ["O", "1a", 0.7283, 0, 0.0485], ["O", "1a", 0.7364, 0, 0.4977], ["O", "1a", 0.7906, 0, 0.2136], ["O", "1a", 0.8093, 0, 0.3799], ["O", "1a", 0.8612, 0, 0.7253], ["O", "1a", 0.8902, 0, 0.6023], ["O", "1a", 0.9134, 0, 0.0519], ["O", "1a", 0.9169, 0, 0.8996], ["O", "1a", 0.9901, 0, 0.2085], ["O", "1b", 0.0137, 0.5, 0.0018], ["O", "1b", 0.13, 0.5, 0.2235], ["O", "1b", 0.1469, 0.5, 0.5771], ["O", "1b", 0.2146, 0.5, 0.9059], ["O", "1b", 0.2484, 0.5, 0.0981], ["O", "1b", 0.3095, 0.5, 0.4368], ["O", "1b", 0.3778, 0.5, 0.7663], ["O", "1b", 0.4192, 0.5, 0.2726], ["O", "1b", 0.4639, 0.5, 0.0796], ["O", "1b", 0.5382, 0.5, 0.6338], ["O", "1b", 0.5825, 0.5, 0.4398], ["O", "1b", 0.6266, 0.5, 0.9483], ["O", "1b", 0.6911, 0.5, 0.2766], ["O", "1b", 0.7547, 0.5, 0.6165], ["O", "1b", 0.7885, 0.5, 0.8085], ["O", "1b", 0.8558, 0.5, 0.1362], ["O", "1b", 0.874, 0.5, 0.49], ["O", "1b", 0.9893, 0.5, 0.7128]], "relaxed_in": "PBE+U (U = 6.2 eV on W)", "starting_structure": "a calculated one from the Materials Project", "before_relaxation": {"space_group": "P2/m", "cell": {"a": 14.199, "b": 3.859, "c": 18.287, "beta": 109.71}, "sites": [["W", "2m", 0.0254, 0, 0.7766], ["W", "2m", 0.083, 0, 0.5834], ["W", "2m", 0.1252, 0, 0.0849], ["W", "2m", 0.1921, 0, 0.4176], ["W", "2m", 0.2537, 0, 0.7605], ["W", "2m", 0.2865, 0, 0.9506], ["W", "2m", 0.3449, 0, 0.2797], ["W", "2m", 0.3725, 0, 0.6277], ["W", "2m", 0.4998, 0, 0.8568], ["O", "1a", 0, 0, 0], ["O", "2m", 0.0289, 0, 0.146], ["O", "2m", 0.0738, 0, 0.4687], ["O", "2m", 0.0862, 0, 0.312], ["O", "2m", 0.105, 0, 0.6998], ["O", "2m", 0.1756, 0, 0.8413], ["O", "2m", 0.2067, 0, 0.0231], ["O", "2m", 0.2267, 0, 0.1898], ["O", "2m", 0.2336, 0, 0.6398], ["O", "2m", 0.2896, 0, 0.3589], ["O", "2m", 0.3081, 0, 0.5215], ["O", "2m", 0.3619, 0, 0.8711], ["O", "2m", 0.3891, 0, 0.7455], ["O", "2m", 0.4115, 0, 0.1961], ["O", "2m", 0.4145, 0, 0.0414], ["O", "2m", 0.4882, 0, 0.3512], ["O", "2n", 0.0338, 0.5, 0.7772], ["O", "2n", 0.0812, 0.5, 0.5835], ["O", "2n", 0.1251, 0.5, 0.0878], ["O", "2n", 0.1899, 0.5, 0.4208], ["O", "2n", 0.2527, 0.5, 0.7606], ["O", "2n", 0.2853, 0.5, 0.9495], ["O", "2n", 0.3498, 0.5, 0.2793], ["O", "2n", 0.3721, 0.5, 0.6322], ["O", "2n", 0.4906, 0.5, 0.8563]]}}, "measured": ["Measured at an unlisted temperature, in space group P2/m: a = 14.028 Å, b = 3.783 Å, c = 17.704 Å and β = 110.59° (Lamire et al., Revue de Chimie Minerale 24, 369, 1987; COD 1001678). The relaxed volume is 5.2% larger. The relaxed crystal is less symmetric than the measured one: its cell's shape differs by strains of up to 1.6%, and its atoms are displaced by up to 0.21 Å."], "notes_on_the_results": {"notes": ["Relaxed W₁₈O₄₉: space group Pm, which is within 0.1 Å of space group P2/m, 67 atoms in the primitive cell, 13.80 Å³ per atom, 7.35 g/cm³", "The crystal began in space group P2/m with 67 atoms in the primitive cell, and lost some of that symmetry.", "Neighbours: W1, W2, W3, W4, W8, W10, W11, W13, W17 and W18 have 6 O at 1.78 to 2.12 Å [WO₆ octahedron, uneven bonds, angles 69 to 110°]. W5, W7, W9 and W16 have 6 O at 1.91 to 2.14 Å [WO₆ octahedron, uneven bonds, angles 72 to 104°]. W6 and W15 have 7 O at 1.91 to 2.12 Å [WO₇ pentagonal bipyramid]. W12 and W14 have 6 O at 1.91 to 2.16 Å [WO₆ octahedron, uneven bonds, angles 71 to 105°]. O1, O9, O13, O16, O19, O23, O32, O33, O34, O35, O36, O37, O38, O39, O40, O41, O42, O43, O44, O45, O46, O47, O48 and O49 have 2 W at 1.80 to 2.04 Å (155 to 179° apart). O2, O3, O6, O7, O10, O15, O17, O22, O25, O26, O29, O30 and O31 have 2 W (1 at 1.78 to 1.83 and 1 at 2.03 to 2.10 Å) (154 to 177° apart). O4, O5, O8, O11, O21, O24, O27 and O28 have 3 W at 2.00 to 2.12 Å. O12 and O20 have 3 W at 1.98 to 2.11 Å. O14 and O18 have 3 W at 2.01 to 2.16 Å. The shortest W–W distance is 3.11 Å.", "DFT ends in this structure both from the starting structure and from a learned potential's guess.", "Formation energy: −2.221 eV per atom, from W's fitted energy and O₂'s fitted energy.", "Magnetism: undecided, since the lowest states are too close to rank with confidence. One has a net moment of 7.2 μB per formula unit, and the results here are for another, which is ferrimagnetic, with a net moment of 8.00 μB per formula unit (μ₀M = 0.101 T). Spins are opposed in all of the W12–W9 pairs at 3.11 Å and in all of the W7–W9 pairs at 3.80 Å. The pairs that O bridges at over 140° are W–O–W at 3.82 Å (173 to 179°) and 3.88 Å (177°), all parallel. The moments within atomic spheres, whose radii are about 0.4 of each atom's shortest bond and so grow with it, are W11 0.07, W10 0.07, W12 0.69, W9 −0.43, W13 0.11, W8 0.25, W14 0.78, W7 0.75, W15 0.28, W6 0.27, W16 0.68, W5 0.68, W17 0.08, W4 0.12, W18 0.10, W3 0.06, W2 0.04, W1 0.04, O16 −0.06, O14 −0.03, O19 −0.06, O13 −0.06, O22 −0.06, O10 −0.09, O9 −0.06, O24 −0.03, O25 −0.07, O7 −0.08, O26 −0.07, O6 −0.06, O30 −0.03, O2 −0.03, O42 −0.15, O39 0.03, O43 −0.04, O38 −0.10, O44 −0.22, O37 −0.21, O45 −0.11, O36 −0.11, O46 −0.15, O35 −0.15, O34 −0.05, O48 −0.04 μB.", "This is the lowest state found from 41 collinear starts. On one structure close to the final one, rougher runs with fewer k-points give the states these energies in meV per magnetic atom, by the share of pairs that are opposed: all of W12–W9 at 3.11 Å, none of W6–W9 at 3.29 Å, none of W15–W16 at 3.32 Å, none of W7–W9 at 3.80 Å, none of W14–W9 at 3.86 Å, all of W12–W7 at 3.87 Å and none of W14–W7 at 8.21 Å, −2.6; this order (all of W12–W9 at 3.11 Å, all of W6–W9 at 3.29 Å, none of W15–W16 at 3.32 Å, all of W7–W9 at 3.80 Å, all of W14–W9 at 3.86 Å, none of W12–W7 at 3.87 Å and none of W14–W7 at 8.21 Å), −0.7; parallel, 0. With each relaxed and with the full k-points, this state lies 73 meV per magnetic atom below the state that parallel spins led to. The order that is lowest in the list ends 73 meV per magnetic atom above this one. Some spins of a parallel start turned over by themselves, so there is no relaxed parallel state to compare with. The list leaves out further states, from +2.8 up. The atoms that count as magnetic here are 1/3 of the W.", "Occupations of the d shells' natural orbitals, out of 1 for each spin, with U = 6.2 eV on W: W11, majority 0.40, 0.38 × 2, 0.37, 0.33 and minority 0.38, 0.37, 0.32 × 2, 0.29; W10, majority 0.40, 0.38 × 2, 0.37, 0.33 and minority 0.38, 0.37, 0.32 × 2, 0.29; W12, majority 0.97, 0.68, 0.36, 0.33, 0.30 and minority 0.34, 0.29, 0.22, 0.17, 0.09; W9, majority 0.98, 0.37, 0.34, 0.30, 0.27 and minority 0.36, 0.33, 0.28, 0.26, 0.12. Other sites are left out.", "These electrons may settle in several states, and this is the lowest that a search found in this cell. Their orbitals have less symmetry than the starting structure, and the atoms were free to follow. A run that starts from free atoms' orbitals, with high parallel spins, ends instead in another metallic state. That lies 11 meV per atom above the lowest state that a search of the orbitals finds, with both on a starting guess that a learned potential had relaxed and DFT hadn't.", "Band gap (PBE+U): none, so it is a metal. The density of states at the Fermi level, averaged over about 0.1 eV, is 0.03 per eV per atom. Its spin polarisation is 100%, in favour of the majority spin. It is a half-metal: the minority spin has a gap of 2.11 eV, with the Fermi level 1.74 eV above the gap's lower edge."]}, "run_times": {"this_calculation": ["The learned potential PET-MAD, first guess at the structure, which DFT may not use (67 atoms): 29 s on 4 vCPUs (Intel Xeon).", "PBE+U single point, 60 runs: from 22 s (67 atoms, 18 k-points, spin-polarised) to 29 min (67 atoms, 96 k-points, spin-polarised) on 16 vCPUs, summing to 3.8 h.", "PBE+U single point (134 atoms, 15 k-points, spin-polarised, light settings): 4.4 min on 32 vCPUs (AMD EPYC).", "PBE+U search for the lowest filling of the orbitals, 3 runs (67 atoms, 4 k-points, spin-polarised, light settings): 6.3 to 28 min each on 16 vCPUs (Intel Xeon), summing to 49 min.", "PBE+U search for the lowest filling of the orbitals, 2 runs (67 atoms, 4 k-points, spin-polarised, light settings): 50 s to 3.4 min each on 4 vCPUs.", "PBE+U relaxation, 14 runs: from 3.0 min (67 atoms, 54 k-points, 17 steps) to 50 min (67 atoms, 54 k-points, spin-polarised, 31 steps) on 16 vCPUs, summing to 4.5 h.", "PBE+U relaxation (134 atoms, 60 k-points, spin-polarised, 9 steps): 17 min on 32 vCPUs (AMD EPYC).", "PBE+U single point, 42 runs (spin-polarised): from 39 s (67 atoms, 6 k-points, light settings) to 44 min (67 atoms, 24 k-points, light settings) on 16 vCPUs, summing to 7.2 h.", "PBE+U single point, 6 runs (spin-polarised): from 8.2 min (67 atoms, 30 k-points, light settings) to 60 min (134 atoms, 12 k-points, light settings) on 32 vCPUs (AMD EPYC), summing to 3.5 h.", "PBE+U single point, with its SCF unconverged, 3 runs (spin-polarised): from 22 min (67 atoms, 30 k-points, light settings) to 1.8 h (134 atoms, 12 k-points, light settings) on 16 vCPUs, summing to 3.0 h.", "PBE+U relaxation, with its SCF unconverged (67 atoms, 96 k-points, spin-polarised): 44 min on 16 vCPUs (AMD EPYC).", "PBE+U relaxation, with its SCF unconverged, 2 runs (134 atoms, 30 k-points, spin-polarised): 91 min and 2.2 h (2 steps) on 32 vCPUs.", "PBE+U relaxation (67 atoms, 96 k-points, spin-polarised, 7 steps): 1.7 h on 32 vCPUs (AMD EPYC).", "PBE+U relaxation, 2 runs (67 atoms, spin-polarised): 63 min (54 k-points, 14 steps) and 2.5 h (96 k-points, 8 steps) on 16 vCPUs.", "PBE+U relaxation, out of memory (134 atoms, 30 k-points, spin-polarised): 16 s on 32 vCPUs (AMD EPYC).", "PBE+U relaxation, unfinished (134 atoms, 24 k-points, spin-polarised): 5.0 h on 32 vCPUs (Intel Xeon).", "PBE+U single point with band energies, 2 runs (67 atoms, 96 k-points, spin-polarised): 3.6 min (bands at 51 k-points) and 11 min (bands at 90 k-points) on 16 vCPUs.", "Together these used 838 vCPU-hours."]}}